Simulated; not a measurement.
{"formula": "VSe4I", "space_group": "C2/c", "property": "band gap", "method": {"name": "HSE06, without phonons or spin–orbit coupling", "program": "dft", "known_error": "In our tests HSE06 left no gap in two magnets that are measured to have one of about 1 eV or more."}, "notes": ["The calculation keeps the crystal's symmetry, so it could miss a gap that needs orbitals or charges to order, or atoms to pair.", "The remaining notes are on the crystal's structure and ground state.", "Without a U, r²SCAN+rVV10 can turn an insulating sulfide or selenide with moments into a metal, as r²SCAN did GaV₄S₈ in our tests, though most such metals had no gap in HSE06 either.", "r²SCAN+rVV10 can give a metal moments that are too large, or that the real one lacks, and can choose the wrong order."], "caution": "The crystal's structure or ground state is in some doubt; see the notes after the results.", "values": {"band_gap_eV": 0.0}, "structure": {"cell": {"a": 9.969, "b": 11.06, "c": 6.329, "beta": 108.61}, "sites": [["V", "4e", 0, 0.0003, 0.25], ["Se", "8f", 0.0534, 0.1735, 0.528], ["Se", "8f", 0.1787, 0.1037, 0.0905], ["I", "4e", 0, 0.4871, 0.25]], "relaxed_in": "r²SCAN+rVV10", "starting_structure": "a calculated one from the Alexandria database"}, "ground_state": {"method": "r²SCAN+rVV10", "program": "dft", "energy_above_hull_meV_per_atom": 22, "band_gap_eV": 0.0, "band_gap_with_spin_orbit_eV": 0.0, "magnetic_order": "ferrimagnetic", "kind_of_order_is_decided_in_this_method": false}, "notes_on_the_results": {"notes": ["It isn't counted as a half-metal in HSE06: the majority spin has a gap of 0.13 eV, but the Fermi level lies at or beyond its lower edge.", "The remaining notes are on the crystal's structure and ground state.", "In its magnetic order, a distortion strains the crystal by up to 0.2% and shifts atoms by up to 0.07 Å, which is averaged out in the structure that is given."]}, "run_times": {"this_property": ["HSE06 single point with band energies (24 atoms, 18 k-points, bands at 15 k-points, spin-polarised): 5.9 min on 32 vCPUs (Intel Xeon).", "PBEsol+U single point, 4 runs (24 atoms, 6 k-points, spin-polarised): 29 to 38 s each on 4 vCPUs (Intel Xeon), summing to 2.3 min.", "PBEsol+U search for the lowest filling of the orbitals (24 atoms, 6 k-points, spin-polarised, light settings): 5.1 min on 4 vCPUs (Intel Xeon).", "HSE06 single point (24 atoms, 18 k-points, spin-polarised): 2.1 min on 32 vCPUs (Intel Xeon).", "Together these used 4.8 vCPU-hours."]}}